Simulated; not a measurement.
{"formula": "InIrO4", "space_group": "I4_1md", "property": "plasma frequency and Fermi velocity", "method": {"name": "r²SCAN", "program": "The DFT code and BoltzTraP2 26.3.1", "known_error": "In our tests on 28 metals, its plasma frequencies missed the measured ones by 13% in the median and were mostly too high, most of all in the magnets Fe and FeSn, at 1.7 and 2.6 times the measured."}, "notes": ["BoltzTraP2 interpolated the bands from 1541 irreducible k-points. The sums over the Fermi surface are at 300 K, without spin–orbit coupling. The plasma frequency is Drude's, unscreened. All electrons are taken to have one mean free path λ, which isn't calculated. Correlations that make electrons heavier are left out.", "These are the figures of the magnetic order that is given, and can change much with that order.", "The remaining notes are on the crystal's structure and ground state.", "Without a U, r²SCAN can turn an insulating oxide or halide with moments into a metal.", "The magnetic orders were compared without spin–orbit coupling, which is strong on Ir, and can change which is lowest.", "r²SCAN can give a metal moments that are too large, or that the real one lacks, and can choose the wrong order."], "caution": "Some of these results are doubtful; see the notes after them.", "values": {"plasma_frequency_eV": 0.39, "rms_fermi_velocity_1e5_m_per_s": 1.42, "resistivity_times_mean_free_path_1e-16_ohm_m2": 509, "lowest_plasma_frequency_eV": 0.22, "highest_plasma_frequency_eV": 0.44, "resistivity_times_mean_free_path_along_best_axis_1e-16_ohm_m2": 401, "resistivity_times_mean_free_path_along_worst_axis_1e-16_ohm_m2": null}, "structure": {"cell": {"a": 6.583, "c": 6.524}, "sites": [["In", "4a", 0, 0, 0], ["Ir", "4a", 0, 0, 0.4911], ["O", "8b", 0, 0.1869, 0.2666], ["O", "8b", 0, 0.1999, 0.7312]], "relaxed_in": "r²SCAN", "starting_structure": "a calculated one from the Alexandria database"}, "ground_state": {"method": "r²SCAN", "program": "dft", "energy_above_hull_meV_per_atom": 65, "magnetic_order": "antiferromagnetic"}, "notes_on_the_results": {"notes": ["The plasma frequency is 0.44 eV in the ab plane and 0.22 along c, with a root mean square of 0.39. On their own k-mesh, these sums have 0.033 states per eV and atom at the Fermi level.", "The resistivity times λ is 401 × 10⁻¹⁶ Ω m² in the ab plane and 1100 along c, with a harmonic mean of 509. A product of over 999 isn't given as a value, since it is only rough, and the k-mesh's noise can make it far too low.", "In this method it has few carriers, whose number rests on a slight overlap of the bands, so these figures are only rough.", "The remaining notes are on the crystal's structure and ground state.", "Another structure of this formula, one from OQMD in space group P2_1/c, lies 40 meV per atom below the crystal.", "Spin–orbit coupling takes the ground state's density of states at the Fermi level from 0.06 to 0.08 per eV per atom.", "By the formula's charges, its Ir has four 5d electrons, and in an octahedron spin–orbit coupling usually leaves such an ion with no moment (J = 0). So the real crystal may well have no moments on Ir, and no order of them. In our tests K₂OsBr₆ and Ba₂YIrO₆ kept their moments even with the coupling, though both are really non-magnetic (Warzanowski et al., doi:10.1103/PhysRevB.108.125120, 2023; and Hammerath et al., arXiv:1707.06027, 2017)."]}, "run_times": {"this_property": ["r²SCAN single point with band energies, 8 runs (12 atoms, 9×9×9 k-mesh, spin-polarised): from 24 s (bands at 95 k-points) to 49 s (bands at 621 k-points) on 16 vCPUs (AMD EPYC), summing to 5.0 min.", "BoltzTraP2, band interpolation and Boltzmann transport, 4 runs (12 atoms, 8 bands): from 4 s (95 irreducible k-points) to 19 s (1,541 irreducible k-points) on 4 vCPUs (AMD EPYC), summing to 33 s.", "Together these used 82 vCPU-minutes."]}}